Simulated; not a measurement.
{"formula": "Ba3NiIr2O9", "space_group": "P6_3/mmc", "property": "pair of antisites", "of": {"defect": "Ir and Ni on each other's sites", "charge": 0}, "method": {"name": "r²SCAN+U (U = 2.4 eV on Ni) supercell, relaxed in a fixed cell", "program": "dft", "known_error": "It wasn't checked against measurement; in our tests larger cells changed it by up to 0.52 eV, and may change it by more where the two atoms aren't neighbours or leave their sites."}, "notes": ["Two nearby atoms of unlike elements, from among Ba, Ir and Ni, were exchanged in a ferromagnetic supercell of 90 atoms that repeats every 10.0 Å, and all atoms were relaxed in the fixed cell.", "An element's sites are numbered in the order in which the structure lists them.", "The values leave out spin–orbit coupling.", "The remaining notes are on the crystal's structure and ground state.", "The magnetic orders were compared without spin–orbit coupling, which is strong on Ir, and can change which is lowest.", "r²SCAN+U can choose the wrong magnetic order, or give one to a crystal that really has none."], "caution": "Some of these results are doubtful; see the notes after them.", "structure": {"cell": {"a": 5.765, "c": 14.234}, "sites": [["Ba", "2b", 0, 0, 0.25], ["Ba", "4f", "1/3", "2/3", 0.0856], ["Ni", "2a", 0, 0, 0], ["Ir", "4f", "1/3", "2/3", 0.6563], ["O", "6h", 0.5139, 0.0278, 0.25], ["O", "12k", 0.1706, 0.3412, 0.5824]], "relaxed_in": "r²SCAN+U (U = 2.4 eV on Ni)", "starting_structure": "a calculated one from the Materials Project"}, "values": {"energy_to_exchange_two_nearby_atoms_eV": 0.85}, "ground_state": {"method": "r²SCAN+U", "program": "dft", "energy_above_hull_meV_per_atom": 10, "magnetic_order": "ferromagnetic"}, "notes_on_the_results": {"notes": ["Those differ slightly, which adds to the error of any difference between the runs, and can by itself fail a check.", "The cheapest pair is Ir–Ni (4.00 Å), whose exchange takes 0.85 eV.", "The mean distance to the atoms that were nearest to each site goes from 1.98 to 2.08 Å with Ni on Ir's site (6 O, which end at 1.97 to 2.15 Å) and from 2.07 to 1.97 Å with Ir on Ni's site (6 O).", "The exchanged atoms' moments: Ni −1.6 μB, against +1.7 on its own site; Ir +0.7 μB, against +0.8 on its own site. Each is counted in a sphere whose size follows the atom's shortest bond, so part of a change can come from that. It changes the crystal's net moment by −4.01 μB.", "With a U, electrons can settle in several states. Those beside the swap weren't fully searched, and no start moved an electron between atoms, so a lower state may have been missed.", "A learned potential (PET-OMat) gave DFT its first guess. It also pushed the atoms around this pair to look for other minima, and the lowest that it reached in that way led DFT to the same energy as another starting structure. Further pairs were relaxed only with that potential, which puts Ba2–Ni (3.54 Å), Ba1–Ni (3.56 Å), Ba2–Ir (3.48 Å) and 2 more higher, though it can misrank them.", "The remaining notes are on the crystal's structure and ground state.", "The Ir ions lie on a symmetry axis and, by a rough count from the net moment, may have their d level partly filled. Uniform strains that split it led to no clearly lower state, but no run started from a Jahn–Teller distortion that alternates from ion to ion. So r²SCAN+U could have missed a gap that needs such a distortion, or an order of the orbitals or charges.", "The crystal comes out as a metal with its U, which suits insulators: a U favours moments, and an order of charges or orbitals that would open a gap can be missed.", "Spin–orbit coupling takes the ground state's density of states at the Fermi level from 0.43 to 0.26 per eV per atom."]}, "run_times": {"this_property": ["The learned potential PET-OMat, relaxations of a supercell with an antisite pair (90 atoms, 6 defect positions): 56 s on 16 vCPUs (Intel Xeon).", "r²SCAN+U relaxation in a fixed cell, 5 runs (90 atoms, 18 k-points, spin-polarised): from 4.9 min (5 steps) to 7.7 min (10 steps) on 16 vCPUs (Intel Xeon), summing to 31 min.", "r²SCAN+U single point, 4 runs (spin-polarised): from 64 s (30 atoms, 432 k-points) to 19 min (90 atoms, 144 k-points) on 16 vCPUs (Intel Xeon), summing to 30 min.", "r²SCAN+U single point (30 atoms, 54 k-points, spin-polarised): 57 s on 4 vCPUs (Intel Xeon).", "r²SCAN+U single point, with its SCF unconverged, 2 runs (90 atoms, 18 k-points, spin-polarised): 36 to 39 min each on 16 vCPUs (Intel Xeon).", "r²SCAN+U single point, 2 runs (90 atoms, 18 k-points, spin-polarised): 67 to 69 min each on 32 vCPUs (Intel Xeon).", "Together these used 109 vCPU-hours.", "Its runs, timed or not, include those on the perfect crystal."]}}